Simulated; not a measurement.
{"subject": "Segregation of Ag to the coherent interface of Cu(111) with two sheets of h-BN", "series": ["Guests at the coherent interface of Cu(111) with two sheets of h-BN, in which the guest changes", "Ag at the interfaces of Cu (fcc), in which the other material or the faces that meet changes"], "method": "Plane-wave PAW r²SCAN+rVV10, at a cutoff of 510 eV, with no spin–orbit coupling, zero-point energy or entropy. The periodic cell has 132 sites and one guest for every 0.66 nm² of the interface, 8.7 Å from its images. Its size is fixed, and its second interface, whose atoms are held, is 15.4 Å away across the Cu. The learned potential PET-MAD proposed forms at the interface from 17 starts. r²SCAN+rVV10 relaxed 3 of those forms, mostly the likeliest to be lowest. The perfect crystal, in a cell of 108 sites, was searched likewise. The starts had the guest both on sites and in holes, and an atom that it replaces goes to the perfect crystal. A guest beside a vacancy wasn't tried, and a large one may lie lower there. Nor was it tried on the sites of the BN or inside that, where it may lie lower. Relaxations ran to 0.015 eV/Å, looser than the program's default, on 6 k-points with a Gaussian smearing of 0.25 eV. Each energy is a single point on 37 k-points, at a smearing of 0.15 eV, with a search for lower electronic states, extrapolated to no smearing. In those the program solves a few k-points and interpolates to the rest, which isn't its default, and the search's trials take a coarser mesh. The other cells' meshes are about as dense. The other methods are such single points on r²SCAN+rVV10's lowest structures, scaled to their own volume of Cu: rev-vdW-DF2 (480 eV, lengths × 1.0138) and RPBE+D4 (480 eV, lengths × 0.998). Neighbours are an element's atoms up to 1.25 times as far as its nearest. A segregation energy is a form's energy less that of the guest's lowest form in the perfect crystal, so a negative one means that the interface binds it. Whether the guest would dissolve or precipitate isn't tested.", "known_errors": "In our tests on 6 cases at interfaces, twice the area moved the lowest segregation energy by 0.04 eV on average (8% of the mean size, and at most 0.11 eV), and the change in the work of separation by 0.07 eV on average (8% of the mean size, and at most 0.18 eV). Harder searches on other potentials found a form over 0.05 eV lower, in the bulk or at the interface, in none of 20 random cases, and on the faces in 4 of 20. None of those tests had a compound wire or SiO2. ", "lab_check": "Too few measurements could be compared to pass or fail our segregation energies at interfaces. Against the only one, a loosely measured enthalpy at Al's interface with Al₂O₃, r²SCAN bound the guest too weakly, by 57% of the measured size.", "clean_interface": {"method": "r²SCAN+rVV10", "surface_cells_of_wire_and_partner": [1, 1], "angle_between_their_shortest_lattice_vectors_deg": 0.0, "wire_strain_percent": 0, "partner_principal_strains_percent": [0.7, 0.7], "wire_thickness_A": 15.4, "partner_thickness_A": 6.4, "wire_atoms_in_a_full_layer": 12, "wire_atoms_added_at_the_interface": 0, "wires_outer_layers": [{"atoms": 12, "spacing_from_the_partners_first_layer_A": 3.12}], "pairs_across_the_interface": {"Cu-B": {"shortest_A": 3.44}, "Cu-N": {"shortest_A": 3.13}}, "work_of_separation_J_m2": 0.53, "work_of_parting_one_layer_within_the_wire_J_m2": 3.28, "found_by": "learned potentials' searches over translations and the number of the wire's atoms, with the lowest forms relaxed in r²SCAN+rVV10. The orientation and termination were chosen, and the interface was kept sharp."}, "in_the_perfect_crystal": [{"form": "in place of Cu", "r²SCAN+rVV10": {"site_without_the_guest": {"neighbours": "12 Cu at a mean 2.52 Å", "Voronoi_volume_A3": 11.3}, "guest_to_neighbours_A": {"Cu": [2.58, 2.58, 2.58, 2.58, 2.58, 2.58, 2.58, 2.58, 2.58, 2.58, 2.58, 2.58]}, "guest_Voronoi_volume_A3": 12.1, "largest_move_of_the_host_A": 0.06, "guest_Bader_charge_e": -0.18, "guest_Hirshfeld_moment_muB": 0.0}, "rev-vdW-DF2": {"guest_Hirshfeld_moment_muB": 0.0}, "RPBE+D4": {"guest_Hirshfeld_moment_muB": 0.0}}], "at_the_interface": [{"form": "in place of Cu, 1.6 Å from the plane (the roomiest site)", "such_places_per_nm2": 18.22, "r²SCAN+rVV10": {"site_without_the_guest": {"neighbours": "9 Cu at a mean 2.51 Å, 1 N at a mean 3.13 Å and 6 B at a mean 3.85 Å", "Voronoi_volume_A3": 13.8}, "guest_to_neighbours_A": {"Cu": [2.59, 2.59, 2.59, 2.59, 2.59, 2.59, 2.7, 2.7, 2.7], "N": [2.9], "B": [3.25, 3.25, 3.25]}, "guest_Voronoi_volume_A3": 15.0, "largest_move_of_the_host_A": 0.07, "guest_Bader_charge_e": -0.12, "guest_Hirshfeld_moment_muB": 0.0, "segregation_energy_eV": -0.52}, "rev-vdW-DF2": {"guest_Hirshfeld_moment_muB": 0.0}, "RPBE+D4": {"guest_Hirshfeld_moment_muB": 0.0}}, {"form": "in place of Cu, 3.6 Å from the plane (the tightest site)", "such_places_per_nm2": 18.22, "r²SCAN+rVV10": {"site_without_the_guest": {"neighbours": "12 Cu at a mean 2.51 Å", "Voronoi_volume_A3": 11.2}, "guest_to_neighbours_A": {"Cu": [2.57, 2.57, 2.57, 2.57, 2.57, 2.57, 2.58, 2.58, 2.58, 2.59, 2.59, 2.59]}, "guest_Voronoi_volume_A3": 12.1, "largest_move_of_the_host_A": 0.13, "guest_Bader_charge_e": -0.14, "guest_Hirshfeld_moment_muB": 0.0, "segregation_energy_eV": 0.02}}, {"form": "on a site of Cu, whose atom it has pushed into a hole, 1.6 Å from the plane", "such_places_per_nm2": 18.22, "r²SCAN+rVV10": {"site_without_the_guest": {"neighbours": "9 Cu at a mean 2.51 Å, 1 N at a mean 3.13 Å and 6 B at a mean 3.85 Å", "Voronoi_volume_A3": 13.8}, "guest_to_neighbours_A": {"Cu": [2.59, 2.59, 2.6, 2.6, 2.63, 2.63, 2.69, 2.7, 2.74, 2.74], "N": [3.19, 3.91, 3.92, 3.99], "B": [3.39, 3.52, 3.52, 4.18, 4.18]}, "guest_Voronoi_volume_A3": 15.4, "largest_move_of_the_host_but_for_the_pushed_atom_A": 0.39, "guest_Bader_charge_e": -0.13, "guest_Hirshfeld_moment_muB": 0.0, "segregation_energy_eV": 0.81}}], "lowest_form": {"segregation_energy_eV": {"r²SCAN+rVV10": -0.52, "rev-vdW-DF2": -0.43, "RPBE+D4": -0.58}, "agreement": "The methods agree on the sign. In r²SCAN+rVV10, rev-vdW-DF2 and RPBE+D4 the interface binds the guest. They span 0.15 eV, or 26% of the largest."}, "cohesion": {"method": "The cell is parted between its two materials by 13 Å of vacuum, with a dipole correction, and relaxed. The change in the work of separation is the guest's energy on the faces less that in its lowest form at the interface (Rice and Wang's measure), so a positive one strengthens it and a negative one embrittles it. This is ideal brittle parting, with no plasticity, and it matters only as far as the guest gathers there. r²SCAN+rVV10 relaxed 5 of the potential's forms on the faces. The two materials stay joined at the cell's second interface.", "lab_check": "This sort missed its lab check, of the sign of a guest's effect on adhesion. With the guest in the lowest form that counted on either face, r²SCAN (in some cases r²SCAN+rVV10) had the right sign in 12 of 13 cases where it lowers a measured adhesion, and in 6 of 11 where it raises one (3 of 11 before we found values on oxides' faces unsound, and stopped counting them). With the guest kept on the wire's face those were 9 of 13 and 9 of 11. Most of the measurements are loose, and a bare face can be far more reactive than a real one.", "with_the_guest_on_the_face_of_the_wire": {"form": "in place of Cu, 0.3 Å beyond the outermost plane of the face of Cu", "r²SCAN+rVV10": {"site_without_the_guest": {"neighbours": "9 Cu at a mean 2.51 Å"}, "guest_off_that_site_A": 0.32, "guest_to_neighbours_A": {"Cu": [2.59, 2.59, 2.59, 2.59, 2.59, 2.59, 2.74, 2.74, 2.74]}, "largest_move_of_the_host_A": 0.07, "guest_Bader_charge_e": -0.13, "guest_Hirshfeld_moment_muB": 0.0, "change_in_work_function_eV": -0.01, "segregation_energy_eV": -0.58}, "rev-vdW-DF2": {"guest_Hirshfeld_moment_muB": 0.0}, "RPBE+D4": {"guest_Hirshfeld_moment_muB": 0.0}, "change_in_work_of_separation_eV_per_guest": {"r²SCAN+rVV10": -0.06, "rev-vdW-DF2": -0.05, "RPBE+D4": -0.05}, "at_this_coverage": {"r²SCAN+rVV10": {"J_m2": -0.01, "percent_of_the_clean_work": -2.8}}, "agreement": "In r²SCAN+rVV10 it lowers the work of separation of the interface. In rev-vdW-DF2 and RPBE+D4 the value is within 0.05 eV of zero. They span 0.01 eV, or 17% of the largest."}, "with_the_guest_on_the_face_of_the_other_material": {"form": "added, 2.7 Å beyond the outermost plane of the face of BN", "r²SCAN+rVV10": {"guest_to_neighbours_A": {"B": [2.72], "N": [3.07, 3.1, 3.11]}, "largest_move_of_the_host_A": 0.02, "guest_Bader_charge_e": 0.02, "guest_Hirshfeld_moment_muB": 0.84, "change_in_work_function_eV": 0.55, "segregation_energy_eV": 2.29}, "rev-vdW-DF2": {"guest_Hirshfeld_moment_muB": 0.81}, "RPBE+D4": {"guest_Hirshfeld_moment_muB": 0.82}, "change_in_work_of_separation_eV_per_guest": {"r²SCAN+rVV10": 2.8, "rev-vdW-DF2": 2.54, "RPBE+D4": 2.48}, "at_this_coverage": {"r²SCAN+rVV10": {"J_m2": 0.68, "percent_of_the_clean_work": 128.5}}, "agreement": "The methods agree on the sign. In r²SCAN+rVV10, rev-vdW-DF2 and RPBE+D4 it raises the work of this parting, which isn't the easiest. They span 0.32 eV, or 11% of the largest."}}, "structure": {"about": "The lowest form at the interface, relaxed in r²SCAN+rVV10, in Å, from the guest outwards. The interface is normal to z.", "cell": [[7.552, 4.36, 0.0], [-7.552, 4.36, 0.0], [-1.259, 0.727, 21.776]], "atoms": "Ag 0.00 0.00 0.00; Cu -1.29 2.23 -0.26; Cu 2.58 0.00 -0.26; Cu -2.58 0.00 -0.26; Cu 1.29 -2.23 -0.26; Cu -1.29 -2.23 -0.26; Cu 1.29 2.23 -0.26; Cu -1.26 0.73 -2.27; Cu 0.00 -1.46 -2.27; Cu 1.26 0.73 -2.27; N 0.00 0.00 2.90; B -1.26 0.73 2.90; B 1.27 0.73 2.90; B 0.00 -1.46 2.90; Cu 2.51 -1.45 -2.29; Cu 0.00 2.90 -2.29; Cu -2.51 -1.45 -2.29; N -1.25 2.18 2.91; N -2.51 0.00 2.91; N 1.26 2.18 2.91; N -1.25 -2.18 2.91; N 2.52 0.00 2.91; N 1.26 -2.18 2.91; B 0.00 2.90 2.90; B -2.51 -1.46 2.90; B 2.52 -1.46 2.90; Cu 3.77 2.18 -0.26; Cu 0.00 -4.36 -0.26; Cu 3.78 -2.18 -0.26; Cu -3.78 0.73 -2.30; Cu 1.26 -3.64 -2.30; Cu 3.78 0.73 -2.30; Cu -1.25 -0.73 -4.33; Cu 0.01 1.45 -4.33; Cu 1.26 -0.73 -4.33; B -2.51 2.90 2.90; B -3.77 0.72 2.90; B 3.78 0.72 2.90; Cu -5.03 0.00 -0.26; Cu 5.04 0.00 -0.26; Cu -2.51 1.45 -4.34; Cu 0.01 -2.91 -4.34; Cu 2.52 1.45 -4.34; N -3.77 2.18 2.90; N -3.77 -2.18 2.90; N 0.00 4.36 2.90; Cu 5.03 -1.45 -2.30; Cu -5.03 -1.45 -2.30; Cu -3.77 -0.73 -4.34; Cu -2.51 -2.91 -4.34; Cu 1.26 3.63 -4.34; Cu 2.52 -2.91 -4.34; Cu 3.78 -0.73 -4.34; N -5.03 0.00 2.90; N 5.04 0.00 2.90; B -5.03 -1.46 2.90; B 0.01 0.00 6.14; N -1.25 0.72 6.13; N 0.01 -1.46 6.13; N 1.27 0.72 6.13; Cu 0.00 0.00 -6.39; B -2.51 0.00 6.14; B -1.25 2.18 6.14; B 1.27 2.18 6.14; B -1.25 -2.19 6.14; B 2.53 0.00 6.14; B 1.27 -2.19 6.14; Cu 6.29 0.72 -2.30; N -2.51 -1.46 6.13; N 0.01 2.90 6.13; N 2.53 -1.46 6.13; Cu -2.51 0.00 -6.39; Cu -1.25 2.18 -6.39; Cu -1.25 -2.18 -6.39; Cu 1.26 2.18 -6.39; Cu 1.26 -2.18 -6.39; Cu 2.52 0.00 -6.39; B -6.29 0.72 2.90; B 6.30 0.72 2.90; N -2.51 2.90 6.13; N -3.77 0.72 6.13; N -1.25 -3.64 6.13; N 3.78 0.72 6.13; B -3.77 2.18 6.14; B 3.78 2.18 6.14; Cu 6.30 -0.73 -4.34; Cu 0.00 -4.36 -6.39; Cu 3.78 2.18 -6.39; Cu 3.78 -2.18 -6.39; B -5.03 0.00 6.14; B 5.04 0.00 6.14; N -5.03 -1.46 6.13; Cu -5.03 0.00 -6.39; Cu 5.04 0.00 -6.39; Cu -1.26 0.73 -8.45; Cu 0.00 -1.45 -8.45; Cu 1.26 0.72 -8.45; N -6.29 0.72 6.13; Cu -2.52 -1.46 -8.45; Cu 0.00 2.91 -8.45; Cu 2.52 -1.46 -8.45; Cu -3.77 0.72 -8.45; Cu -1.26 -3.63 -8.45; Cu 2.52 2.91 -8.45; Cu 1.26 -3.63 -8.45; Cu 3.78 0.73 -8.45; Cu -1.25 0.72 9.25; Cu 0.01 -1.46 9.25; Cu 1.27 0.72 9.25; Cu -2.51 -1.46 9.25; Cu 0.01 2.90 9.25; Cu 2.53 -1.46 9.25; B -7.54 0.00 6.14; Cu 5.04 -1.46 -8.45; Cu -2.51 2.90 9.25; Cu -3.77 0.72 9.25; Cu -1.25 -3.64 9.25; Cu 3.78 0.72 9.25; Cu 0.01 1.45 -10.49; Cu -1.25 -0.73 -10.49; Cu 1.27 -0.73 -10.49; Cu -5.03 -1.46 9.25; Cu -2.51 1.45 -10.49; Cu 0.01 -2.91 -10.49; Cu 2.53 1.45 -10.49; Cu -3.77 -0.73 -10.49; Cu -2.51 -2.91 -10.49; Cu 2.53 -2.91 -10.49; Cu 3.78 -0.73 -10.49; Cu -6.29 0.72 9.25; Cu -6.29 -0.73 -10.49; Cu 6.30 -0.73 -10.49"}, "run_times": ["r²SCAN+rVV10 stresses of the perfect crystal, for its lattice, in the DFT code (1 atoms): 5 s on 16 vCPUs (AMD EPYC).", "relaxations with the learned potential PET-MAD, which propose the guest's sites, 3 runs (108 to 132 atoms): 142 to 248 s each on 16 vCPUs (AMD EPYC, Intel Xeon).", "r²SCAN+rVV10 relaxation, 16 runs (108 to 133 atoms): 99 to 974 s each on 8 vCPUs (AMD EPYC, Intel Xeon).", "r²SCAN+rVV10 single point, with a search for lower electronic states, in the DFT code, 6 runs (108 to 133 atoms): 464 to 2,415 s each on 16 vCPUs (AMD EPYC, Intel Xeon).", "rev-vdW-DF2 stresses of the perfect crystal, for its lattice, in the DFT code (1 atoms): 6 s on 16 vCPUs (AMD EPYC).", "rev-vdW-DF2 single point, with a search for lower electronic states, in the DFT code, 6 runs (108 to 133 atoms): 23 to 46 s each on one H100.", "rev-vdW-DF2 single point, with a search for lower electronic states, in the DFT code (108 atoms): 297 s on 16 vCPUs (AMD EPYC).", "RPBE+D4 stresses of the perfect crystal, for its lattice, in the DFT code (1 atoms): 6 s on 16 vCPUs (AMD EPYC).", "RPBE+D4 single point, with a search for lower electronic states, in the DFT code, 6 runs (108 to 133 atoms): 21 to 38 s each on one H100.", "RPBE+D4 single point, with a search for lower electronic states, in the DFT code (108 atoms): 388 s on 16 vCPUs (Intel Xeon).", "r²SCAN+rVV10 single point, with a search for lower electronic states, in the DFT code, 4 runs (132 to 133 atoms): 54 to 106 s each on one H100.", "r²SCAN+rVV10 relaxation (133 atoms): 18 s on one H100."]}